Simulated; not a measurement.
{"title": "C₂H₄(g) → C₂H₄*, at two neighbouring atoms of a step's edge (bare Si and bare Si) on otherwise H-covered 4H-SiC(000-1) with bilayer steps", "sort": "addition to dangling bonds", "process": "epitaxy on 4H-SiC from the vapour, or its doping, pretreatment or contamination", "equation": "C₂H₄(g) → C₂H₄*", "surface": "H-covered 4H-SiC(000-1) with bilayer steps: the face that ends in C, with a strip of the top bilayer, four zigzag chains wide, that runs along ⟨11-20⟩ and repeats every eight. The slab is two atomic layers thinner between the strips. The site is at the edge that ends in atoms with one dangling bond each. At the other edge, a top atom of Si is bonded to the lower terrace, and one of C bears two H. The terraces are far narrower than an off-axis wafer's, and only one of the polytype's two sorts of bilayer is on top. Each dangling bond bears H, except at the reacting site. The site is two neighbouring atoms of a step's edge (Si and Si), which are bare. What it costs to uncover a site isn't counted. In the equation, * marks a group on the surface.", "molecules": ["ethylene"], "series": [{"series": "addition to dangling bonds, as the face changes (reaction: C₂H₄(g) → C₂H₄*; crystal: 4H-SiC; cover of the other sites: H)", "what_changes": "the face", "here": "(000-1) with bilayer steps, at two neighbouring atoms of a step's edge (bare Si and bare Si)"}, {"series": "addition to dangling bonds, as the reaction changes (crystal: 4H-SiC; face: (000-1) with bilayer steps; cover of the other sites: H; at two neighbouring atoms of a step's edge (bare Si and bare Si))", "what_changes": "the reaction", "here": "C₂H₄(g) → C₂H₄*"}, {"series": "addition to dangling bonds, as the site changes (reaction: C₂H₄(g) → C₂H₄*; crystal: 4H-SiC; face: (000-1) with bilayer steps; cover of the other sites: H)", "what_changes": "the site", "here": "at two neighbouring atoms of a step's edge (bare Si and bare Si)"}], "method": {"slab": "The slab has 6 atomic layers, and was built at the bulk's r²SCAN+rVV10 lattice constants. Its lowest two layers are held, as is the underside's ending of H. The top's reconstruction and cover were chosen, and weren't tested against others. For this record DFT relaxed all but the 96 held atoms of the slab's 230 (Si₈₀C₈₀H₇₀), in a periodic cell of 12.30 by 21.30 Å at 90° (2.62 nm²) that is 22.5 Å high.", "dft": "Plane-wave PAW DFT in our DFT code, with a cutoff of 510 eV (around which the plane waves fade out), the single k-point (0.25, 0.25), Gaussian smearing of 0.02 eV and a dipole correction. Each gas is one molecule in a box, at the same cutoff. Structures were converged on r²SCAN+rVV10's own forces, to 0.03 eV/Å unless a doubt says otherwise, by our optimiser, in which a learned potential only chooses the next point. Each energy is then a single point with a search for lower electronic states, magnetic ones included. The values in HSE06-D3(BJ), rev-vdW-DF2, RPBE and ωB97M-V are such single points on r²SCAN+rVV10's structures, and not those methods' own minima or saddles. RPBE has no dispersion term, so can put a state that dispersion binds, as it does a large adsorbed molecule, far too high.", "search": "Paths were searched with the potential PET-MAD (PET-MAD-S 1.6, learned from r²SCAN without spin), with D3(BJ) added. From 1 choice of reacting atoms it relaxed 240 poses with the bonds half made, tried to climb from 1 of them to saddles, and drove the bonds from 30 other starts, and found 30 paths, repeats included. One of the lowest paths was then tried in DFT. A path, or another reaction altogether, may exist.", "zero_point_terms": "They are harmonic, from the vibrations of 16 atoms at and around the reacting bonds, with all the others held. Each is for r²SCAN+rVV10's own states, and needn't suit a method whose value is between others.", "warnings": "The optimiser's points go through the program's interface for dynamics, which can warn of a trajectory's energy whenever the search jumps to an unrelated structure. A real change of electronic state at a given structure shows against its single point, and is then listed as a doubt."}, "known_errors": ["This sort of step missed our check against measurements. Against the measured activation energy of acetylene's sticking on Si(001), with zero-point terms added and the lowest of our mechanisms, r²SCAN+rVV10 was 0.50 eV too low (311% of its size). On the same structures the error was 0.48 eV (302%) in HSE06-D3(BJ), 0.41 eV (255%) in rev-vdW-DF2, 0.01 eV (6%) in RPBE. An apparent activation energy of sticking is only a rough measure of the saddle's energy from the gas.", "In 94 random steps of this kind, a second search with two to four times the tries found a path more than 0.1 eV lower, or one with no barrier, in 6, where barriers averaged 1.0 eV. Six slower ones hadn't ended, and neither search can find a mechanism that wasn't among its routes.", "On our structures, mostly of non-metals, VASP's single points repeated 133 of r²SCAN+rVV10's barriers to 0.008 eV on average (1% of their mean size), and 159 reaction energies to 0.012 eV (1%). A finer k-mesh moved such values by under 0.01 eV on average (under 1%), and by 0.17 eV at most.", "Energies are electronic ones, extrapolated to no smearing, with no zero-point, thermal or entropy terms and no spin–orbit coupling. They hold for this slab and coverage, and the slab's size wasn't varied for this case."], "doubts": ["Some of these results are doubtful; see the notes after them."], "reacting_bonds": {"where_the_product's_search_began": "one C atom bonds to each site", "bonds_to_form": ["C231–Si19", "C232–Si18"]}, "outcome": "No path for this step was found, so the barrier is unknown. One search ended thus: “The path has a hump, at which no saddle was found.” The product is the lowest that a separate search with the potential found, relaxed by DFT.", "values": [{"quantity": "barrier", "definition": "No path was found.", "eV": null}, {"quantity": "reaction energy", "definition": "The energy of the surface after the step less that of the reactants apart. It's negative where the step releases energy.", "eV": {"r²SCAN+rVV10": -3.51, "HSE06-D3(BJ)": -3.77, "rev-vdW-DF2": -3.43, "RPBE": -2.64, "ωB97M-V": -3.98}, "agreement": "The slab's 4 methods with dispersion agree on the sign, and span 0.55 eV, or 16% of r²SCAN+rVV10's value. RPBE, without dispersion, has the same sign as r²SCAN+rVV10.", "zero_point_term_to_add_eV": {"r²SCAN+rVV10": 0.13}}], "notes": ["RPBE's values are less sure, since the program warned of the surface before the step (changed order)."], "states": {"about": "All of these are r²SCAN+rVV10's, unless a key names another method. An atom's number is its place in the cell, and a bonded neighbour is any atom within about 1.3 times the sum of the covalent radii, which at a saddle can be a mere contact. Energies count from the surface before the step, with any arriving gas far away. Stiff vibrations are the harmonic ones above 1300 cm⁻¹, of the atoms around the reacting bonds alone. Atoms' moments are Hirshfeld's. A slab's gap and edges are those of the whole thin slab at its k-points, surface states and underside included, so they aren't the material's own. Those points omit Γ, so they can overstate even the slab's gap, and serve only to compare states. Where a molecule has no bound empty level, its LUMO is a state of its box. The dipole is the whole cell's, and is positive where its positive end is on top.", "in_order": [{"state": "the surface before the step", "is": "a minimum", "stiff_vibrations_per_cm": [3014, 3014, 3021], "bonded_neighbours_Å": {"Si18": "C1 1.87, C2 1.87, C46 1.88", "Si19": "C3 1.87, C2 1.87, C47 1.88"}, "bader_charges_e": {"Si18": 2.15, "Si19": 2.14}, "moments_muB": {"cell": 2.0, "Si19": 0.6, "Si18": 0.6, "C2": 0.11}, "gap_eV": {"r²SCAN+rVV10": 1.71, "HSE06-D3(BJ)": 2.13}, "band_edges_from_the_vacuum_eV": {"r²SCAN+rVV10": {"highest_filled": -3.64, "lowest_empty": -1.94}, "HSE06-D3(BJ)": {"highest_filled": -3.94, "lowest_empty": -1.81}}, "dipole_e_Å": 2.48}, {"state": "the arriving gas", "is": "a molecule of C₂H₄", "stiff_vibrations_per_cm": [1384, 1472, 1683, 3119, 3139, 3196, 3226], "bonded_neighbours_Å": {"C231": "H233 1.08, H234 1.08, C232 1.32", "C232": "H236 1.08, H235 1.08, C231 1.32"}, "bader_charges_e": {"C231": -0.03, "C232": -0.03}, "homo_lumo_gap_eV": {"r²SCAN+rVV10": 6.24, "HSE06-D3(BJ)": 7.1}}, {"state": "the surface after the step", "is": "a minimum", "energy_eV": -3.51, "lengths_Å": {"C231–Si19": 1.93, "C232–Si18": 1.93}, "bonded_neighbours_Å": {"Si18": "C2 1.86, C1 1.88, C46 1.90, C232 1.93", "Si19": "C2 1.86, C3 1.88, C47 1.90, C231 1.93", "C231": "H234 1.09, H233 1.10, C232 1.58, Si19 1.93", "C232": "H236 1.09, H235 1.10, C231 1.58, Si18 1.93"}, "bader_charges_e": {"Si18": 2.87, "Si19": 2.87, "C231": -0.67, "C232": -0.67, "sum over the atoms from the gas": -1.4}, "gap_eV": {"r²SCAN+rVV10": 3.29, "HSE06-D3(BJ)": 3.89}, "band_edges_from_the_vacuum_eV": {"r²SCAN+rVV10": {"highest_filled": -4.49, "lowest_empty": -1.2}, "HSE06-D3(BJ)": {"highest_filled": -4.89, "lowest_empty": -1.0}}, "dipole_e_Å": 2.56}]}, "structures": {"about": "Positions in Å of the reacting groups and the atoms that hold them, with the vacuum along +z. The slab is periodic in its plane, so two bonded atoms may be printed a cell apart. The minima and saddles are r²SCAN+rVV10's.", "the surface before the step": "C1 1.53 9.73 13.13; C2 4.61 9.72 13.13; C3 7.70 9.73 13.13; Si18 3.07 8.87 12.50; Si19 6.16 8.86 12.50; C46 3.07 8.88 10.62; C47 6.15 8.88 10.62", "the surface after the step": "C1 1.57 9.70 13.14; C2 4.61 9.91 13.10; C3 7.66 9.70 13.14; Si18 3.16 8.89 12.56; Si19 6.06 8.89 12.56; C46 3.09 8.86 10.66; C47 6.14 8.86 10.66; C231 5.40 7.32 13.46; C232 3.82 7.32 13.47; H233 5.76 7.45 14.50; H234 5.81 6.36 13.14; H235 3.47 7.45 14.50; H236 3.42 6.36 13.14"}, "notes_on_the_results": {"doubts": ["The single point of the surface before the step has a force of 0.11 eV/Å, where the run that made its structure had 0.02.", "The program warned of the electronic state or energy of the surface before the step (changed order)."]}, "run_times": ["relaxations with the learned potential PET-MAD and D3(BJ) (230 atoms): 50 s on 8 vCPUs (Intel Xeon).", "r²SCAN+rVV10 relaxation in our DFT code, with the learned potential PET-MAD choosing the steps, 6 runs (230 to 236 atoms): 86 to 458 s each on 16 vCPUs (AMD EPYC).", "r²SCAN+rVV10 single point in our DFT code, with a search for lower electronic states, 6 runs (230 to 236 atoms): 248 to 395 s each on 16 vCPUs (AMD EPYC).", "search for the step's paths with the learned potential PET-MAD and D3(BJ), 2 runs (236 atoms): 337 to 1,047 s each on 16 vCPUs (AMD EPYC, Intel Xeon).", "r²SCAN+rVV10 relaxation of a molecule in our DFT code, with the learned potential PET-MAD choosing the steps (6 atoms): 15 s on 8 vCPUs (AMD EPYC).", "r²SCAN+rVV10 single point of a molecule in our DFT code, with a search for lower electronic states (6 atoms): 28 s on 8 vCPUs (AMD EPYC).", "r²SCAN+rVV10 search for saddles and their ends in our DFT code, with the learned potential PET-MAD choosing the steps, 2 runs (236 atoms): 8,341 to 8,502 s each on 16 vCPUs (AMD EPYC).", "search for the lowest product with the learned potential PET-MAD and D3(BJ) (236 atoms): 470 s on 16 vCPUs (AMD EPYC).", "rev-vdW-DF2 single point of a molecule in our DFT code, with a search for lower electronic states (6 atoms): 9 s on 8 vCPUs (AMD EPYC).", "RPBE single point of a molecule in our DFT code, with a search for lower electronic states (6 atoms): 5 s on 8 vCPUs (AMD EPYC).", "HSE06-D3(BJ) single point of a molecule in our DFT code, with a search for lower electronic states (6 atoms): 13 s on 8 vCPUs (AMD EPYC).", "ωB97M-V single point of a molecule in our DFT code, with a search for lower electronic states (6 atoms): 30 s on 8 vCPUs (AMD EPYC).", "rev-vdW-DF2 single point in our DFT code, with a search for lower electronic states, 2 runs (230 to 236 atoms): 137 to 230 s each on 16 vCPUs (AMD EPYC).", "RPBE single point in our DFT code, with a search for lower electronic states, 2 runs (230 to 236 atoms): 81 to 151 s each on 16 vCPUs (AMD EPYC).", "HSE06-D3(BJ) single point in our DFT code, with a search for lower electronic states, 2 runs (230 to 236 atoms): 25 to 31 s each on one H200.", "ωB97M-V single point in our DFT code, with a search for lower electronic states, 2 runs (230 to 236 atoms): 85 to 98 s each on one H200.", "r²SCAN+rVV10 force constants by finite differences in our DFT code, 2 runs (230 to 236 atoms): 2,021 to 2,505 s each on 16 vCPUs (AMD EPYC).", "r²SCAN+rVV10 force constants by finite differences in our DFT code (6 atoms): 66 s on 8 vCPUs (AMD EPYC)."]}